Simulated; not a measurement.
{"formula": "C13H13N3OS", "space_group": "P2_1", "property": "refractive index and optical absorption", "method": {"name": "r²SCAN+rVV10 by independent particles, moved to HSE06's gap, without excitons, local fields, phonons or spin–orbit coupling", "program": "dft", "known_error": "In our tests on three crystals of molecules or rare-gas atoms the refractive index was 6 to 9% too high, partly because their relaxed cells are denser than the measured ones."}, "notes": ["Local fields, which are strong in a molecule or a molecular ion, would lower the index most along its bonds, and can halve the birefringence, though they hardly changed a carbonate's.", "The onsets rest on HSE06's gap, which is too narrow in such crystals, and leave out excitons, which lower a real edge and so take back much of that error, or reverse it. In our two tests, that gap lay 0.3 and 0.4 eV above the measured edge of absorption.", "The remaining notes are on the crystal's structure and ground state.", "In a crystal of molecules, the gap in r²SCAN+rVV10 was typically 35 to 45% narrower than by G₀W₀ in our tests."], "structure": {"cell": {"a": 9.031, "b": 5.103, "c": 12.437, "beta": 91.88}, "sites": [["C", "2a", 0.0224, 0, 0.178], ["C", "2a", 0.0079, 0.4744, 0.7151], ["C", "2a", 0.048, 0.3314, 0.8971], ["C", "2a", 0.1063, 0.2799, 0.6796], ["C", "2a", 0.1346, 0.2521, 0.5691], ["C", "2a", 0.146, 0.1421, 0.8654], ["C", "2a", 0.1782, 0.1087, 0.7557], ["C", "2a", 0.2307, 0.0658, 0.5338], ["C", "2a", 0.266, 0.4737, 0.3147], ["C", "2a", 0.2791, 0.9139, 0.718], ["C", "2a", 0.3039, 0.8978, 0.6075], ["C", "2a", 0.3514, 0.7381, 0.7927], ["C", "2a", 0.4017, 0.7107, 0.1781], ["H", "2a", 0.042, 0.1047, 0.3446], ["H", "2a", 0.0253, 0.3516, 0.9817], ["H", "2a", 0.0993, 0.1481, 0.1514], ["H", "2a", 0.0777, 0.3825, 0.5125], ["H", "2a", 0.1558, 0.5112, 0.2793], ["H", "2a", 0.198, 0.0188, 0.9267], ["H", "2a", 0.2534, 0.0421, 0.4494], ["H", "2a", 0.2635, 0.4839, 0.4019], ["H", "2a", 0.3013, 0.2784, 0.2899], ["H", "2a", 0.3306, 0.7563, 0.878], ["H", "2a", 0.4302, 0.7656, 0.3382], ["H", "2a", 0.4358, 0.6136, 0.6269], ["H", "2a", 0.4751, 0.4421, 0.9201], ["O", "2a", 0.3979, 0.7228, 0.5661], ["N", "2a", 0.3691, 0.6712, 0.2809], ["N", "2a", 0.4403, 0.5548, 0.7619], ["N", "2a", 0.4998, 0.9036, 0.1581], ["S", "2a", 0.3254, 0.5344, 0.0759]], "relaxed_in": "r²SCAN+rVV10", "starting_structure": "a measured one from the Crystallography Open Database"}, "values": {"refractive_index_at_long_wavelengths": 2.0, "electronic_permittivity": 4.0, "refractive_index_at_589_nm": 2.18, "refractive_index_at_589_nm_by_polarisation": {"at 17° from a": 2.04, "at 19° from c": 2.25, "along b": 2.25}, "birefringence_at_long_wavelengths": 0.164, "birefringence_at_589_nm": 0.203, "abbe_number": 5.0, "onset_of_direct_absorption_at_1_per_μm_eV": 2.93, "onset_above_band_gap_eV": 0.0, "onset_of_direct_absorption_at_10_per_μm_eV": 2.99, "direct_absorption_at_589_nm_per_μm": 0, "efficiency_of_an_ideal_solar_cell_0.5_μm_thick_by_direct_absorption_percent": 5.1}, "ground_state": {"method": "r²SCAN+rVV10", "program": "dft", "energy_above_hull_meV_per_atom": 206, "magnetic_order": "none"}, "notes_on_the_results": {"notes": ["Every transition is moved up by 0.64 eV, which makes the least direct gap 2.93 eV, as in HSE06. That is also its band gap.", "The transition across r²SCAN+rVV10's least direct gap, at Γ, is allowed: its Kane energy 2|p|²/m is 1.22 eV, as a mean over polarisations. That is summed over the 2 transitions within about 0.03 eV of the lowest.", "Some polarisation reaches 1 per μm at 2.93 eV, and at 3.03 eV all of them do, a spread of 0.10 eV. The first polarisation lies at 45° from a and the last at 42° from c, 89° apart.", "Up to 10 eV, the mean ε₂, smoothed by 0.1 eV, has 5 peaks, of which the lowest in energy and the most prominent are 9.3 at 3.1 eV, 3.8 at 4.2 eV, 3.7 at 4.7 eV and 3.4 at 5.3 eV.", "Sunlight (AM1.5G) offers 2.3 mA/cm² above the band gap of 2.93 eV, of which a film 500 nm thick on a mirror, with no reflection at its front, absorbs 2.1. With only the radiative loss of a perfect absorber with that gap, a film's efficiency would be 5.1%."]}, "run_times": {"this_property": ["HSE06 single point with band energies (62 atoms, 30 k-points, bands at 6 k-points): 44 s on 32 vCPUs (Intel Xeon).", "r²SCAN+rVV10 single point with independent-particle optics (62 atoms, 36 k-points, 18-point k-mesh for the optics, 235 bands, k·p interpolation between the k-points): 53 s on 16 vCPUs (Intel Xeon).", "r²SCAN+rVV10 single point with independent-particle optics (62 atoms, 36 k-points, 1 k-point for the optics, 79 empty bands): 51 s on 16 vCPUs (Intel Xeon).", "Together these used 51 vCPU-minutes."]}}